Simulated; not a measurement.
{"formula": "BaCrP2O7", "space_group": "P-1", "property": "surface energy and band edges", "of": {"face": "(0 1 0)", "termination": "2 O, with Cr at 0.25 Å beneath it as cut"}, "method": {"name": "r²SCAN+U (U = 1 eV on Cr) on a slab, with HSE06 for the band edges that are marked so", "program": "dft", "known_error": "Magnets with a gap are untested, and on ten faces of other crystals ionisation energies were on average 0.8 eV too low in r²SCAN and 0.4 eV off in HSE06, and up to 1.7 and 1.1 too low. No slab in those tests had a U."}, "notes": ["The slab was started in the crystal's magnetic order, and no other was tried at the face.", "The moments are sizes, for each element's outermost atoms, however deep those lie. Each is within a sphere whose radius is about 0.4 of its atom's shortest bond, so a change in that bond at the face changes the value by that alone.", "The cut breaks 9.8 Ba–O (2.82 to 3.35 Å) and 4.9 Cr–O (2.54 Å) bonds per nm², for the two new faces together.", "In the slab's middle, the orbitals that have a U started from the crystal's own filling. Near its faces they went on from a thinner slab's, which had started from that too. The free atoms were slightly shaken. The outer ions' other fillings weren't searched, and one may lie lower.", "The slab is bare and stoichiometric. A learned potential (PET-OMat) chose its cut and starting positions, from which r²SCAN+U relaxed it, with its middle held. A reconstruction may have been missed.", "The remaining notes are on the crystal's structure and ground state.", "In our tests on oxides, the gap in r²SCAN with a U missed measured ones by 0.5 eV on average, and was about as often too wide as too narrow.", "r²SCAN+U can choose the wrong magnetic order, or give one to a crystal that really has none."], "caution": "Some of these results are doubtful; see the notes after them.", "structure": {"cell": {"a": 5.367, "b": 7.342, "c": 7.6, "alpha": 76.58, "beta": 90.27, "gamma": 86.12}, "sites": [["Ba", "2i", 0.2225, 0.229, 0.4274], ["Cr", "2i", 0.205, 0.3509, 0.8999], ["P", "2i", 0.2763, 0.8231, 0.9021], ["P", "2i", 0.2866, 0.7352, 0.2896], ["O", "2i", 0.0644, 0.6118, 0.3006], ["O", "2i", 0.0682, 0.6868, 0.907], ["O", "2i", 0.2346, -0.0002, 0.759], ["O", "2i", 0.2644, 0.8818, 0.0956], ["O", "2i", 0.2749, 0.8469, 0.4332], ["O", "2i", 0.4673, 0.2806, 0.1014], ["O", "2i", 0.4664, 0.3831, 0.7032]], "relaxed_in": "r²SCAN+U (U = 1 eV on Cr)", "starting_structure": "a measured one from the Crystallography Open Database", "slab": {"atoms": 132, "thickness_A": 21.4, "surface_cell": {"a": 7.6, "b": 10.73, "gamma": 90.3}}}, "values": {"surface_energy_J_per_m2": 0.25, "ionisation_energy_eV": 4.85, "electron_affinity_eV": 2.02, "ionisation_energy_hse06_eV": 5.68, "electron_affinity_hse06_eV": 1.01, "gap_at_face_eV": 2.84, "tensile_surface_stress_averaged_over_directions_N_per_m": 0.6, "outer_atoms_move_out_from_slab_middle_A": {"O": -0.05}, "moment_within_spheres_of_topmost_atoms_μB": {"Cr": 3.1}, "their_moment_within_spheres_in_the_crystal_μB": {"Cr": 3.13}}, "ground_state": {"method": "r²SCAN+U", "program": "dft", "energy_above_hull_meV_per_atom": 1, "magnetic_order": "antiferromagnetic"}, "notes_on_the_results": {"notes": ["In HSE06 the crystal and the slab may have their open shells in different states, so its band edges are less sure."]}, "run_times": {"this_property": ["The learned potential PET-OMat, first guess at the structure, which DFT may not use (44 atoms): 12 s on 4 vCPUs (Intel Xeon).", "The learned potential PET-OMat, screening and relaxations of candidate slabs, 4 runs: from 4.2 min (at most 96 atoms, 1 face) to 21 min (at most 200 atoms, 10 faces) on 16 vCPUs (AMD EPYC), summing to 39 min.", "r²SCAN+U relaxation in a fixed cell, 9 runs (spin-polarised): from 82 s (44 atoms, 24 k-points, 7 steps) to 5.7 min (132 atoms, 6 k-points, cell with vacuum, 8 steps) on 16 vCPUs (AMD EPYC), summing to 29 min.", "r²SCAN+U single point, 12 runs (spin-polarised): from 22 s (44 atoms, 24 k-points) to 2.9 min (132 atoms, 6 k-points, cell with vacuum) on 16 vCPUs (AMD EPYC), summing to 17 min.", "r²SCAN+U single point with band energies, 4 runs (spin-polarised): from 13 s (44 atoms, 12 k-points, bands at 1 k-point) to 8.6 min (132 atoms, 6 k-points, bands at 17 k-points, cell with vacuum) on 16 vCPUs (AMD EPYC), summing to 24 min.", "HSE06 single point with band energies (44 atoms, 12 k-points, bands at 2 k-points, spin-polarised): 76 s on 16 vCPUs (AMD EPYC).", "HSE06 single point, 3 runs (88 atoms, 4 k-points, spin-polarised, cell with vacuum): 78 min to 2.2 h each on 32 vCPUs, summing to 4.8 h.", "Together these used 184 vCPU-hours.", "These runs were for 3 cuts of its faces together."]}}